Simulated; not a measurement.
{"formula": "TaO2", "space_group": "P2_1/c", "property": "surface energy and band edges", "of": {"face": "(0 0 1)", "termination": "2 O, with Ta at 0.60 Å beneath it as cut"}, "method": {"name": "r²SCAN on a slab", "program": "dft"}, "notes": ["The cut breaks 14.5 Ta–O (2.02 to 2.15 Å) and 3.6 Ta–Ta (2.69 Å) bonds per nm², for the two new faces together.", "The slab is bare and stoichiometric. A learned potential (PET-OMat) chose its cut and starting positions, from which r²SCAN relaxed it.", "The values leave out spin–orbit coupling."], "caution": "Some of these results are doubtful; see the notes after them.", "structure": {"cell": {"a": 5.687, "b": 4.851, "c": 5.69, "beta": 116.92}, "sites": [["Ta", "4e", 0.2314, 0.0211, 0.2188], ["O", "4e", 0.126, 0.7295, 0.4047], ["O", "4e", 0.4053, 0.1982, 0.6078]], "relaxed_in": "r²SCAN", "starting_structure": "a calculated one from the Open Quantum Materials Database", "slab": {"atoms": 36, "thickness_A": 15.2, "surface_cell": {"a": 4.85, "b": 5.69, "gamma": 90.0}}}, "values": {"surface_energy_J_per_m2": null, "ionisation_energy_eV": null, "electron_affinity_eV": null}, "ground_state": {"method": "r²SCAN", "program": "dft", "energy_above_hull_meV_per_atom": 40, "magnetic_order": "none"}, "notes_on_the_results": {"notes": ["More than 3.5 Å below the face, neighbouring atoms move 0.5 Å against each other as the slab relaxes, so it may no longer be a piece of this crystal. So its figures are unreliable, and none is given as a value.", "The remaining notes are on the crystal's structure and ground state.", "In r²SCAN, a gap as narrow as this crystal's is often half the real one, or less."], "on_the_method": {"known_error": "None applies, since it gives no value."}}, "run_times": {"this_property": ["The learned potential PET-OMat, first guess at the structure, which DFT may not use (12 atoms): 11 s on 4 vCPUs (AMD EPYC).", "The learned potential PET-OMat, screening and relaxations of candidate slabs, 3 runs (at most 128 atoms): from 89 s (1 face) to 13 min (12 faces) on 16 vCPUs (AMD EPYC), summing to 16 min.", "r²SCAN relaxation in a fixed cell, 6 runs (cell with vacuum): from 21 s (48 atoms, 20 k-points, 4 steps) to 59 s (60 atoms, 35 k-points, 9 steps) on 16 vCPUs (AMD EPYC), summing to 3.7 min.", "r²SCAN single point, 7 runs: from 9 s (36 atoms, 30 k-points, cell with vacuum) to 82 s (60 atoms, 80 k-points, cell with vacuum) on 16 vCPUs, summing to 3.7 min.", "r²SCAN single point, 3 runs: from 12 s (12 atoms, 210 k-points) to 48 s (36 atoms, 12 k-points, cell with vacuum) on 4 vCPUs, summing to 73 s.", "HSE06 single point with band energies (12 atoms, 126 k-points, bands at 2 k-points): 17 s on 16 vCPUs (AMD EPYC).", "HSE06 single point (12 atoms, 126 k-points): 59 s on 16 vCPUs (AMD EPYC).", "r²SCAN single point with band energies (12 atoms, 126 k-points, bands at 1 k-point): 12 s on 4 vCPUs (Intel Xeon).", "r²SCAN single point with band energies (48 atoms, 30 k-points, bands at 28 k-points, cell with vacuum): 35 s on 16 vCPUs (AMD EPYC).", "HSE06 single point, 2 runs (36 atoms, 12 k-points, cell with vacuum): 58 to 87 s each on 16 vCPUs (AMD EPYC).", "Together these used 7.5 vCPU-hours.", "These runs were for 3 cuts of its faces together."]}}